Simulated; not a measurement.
{"formula": "SrCuSbS3", "space_group": "P2_1/m", "property": "electric field gradients and quadrupole couplings", "method": {"name": "r²SCAN", "program": "dft", "known_error": "In our tests on 74 crystals, 83 quadrupole couplings of various elements lay typically 10% from the measured ones, and within 25% four times in five, though small ones can be far off."}, "notes": ["The gradients are for atoms at rest. Vzz is the tensor's principal value of largest size. A coupling is the size of eQVzz/h, for the isotope's tabulated quadrupole moment Q (Stone, IAEA, INDC(NDS)-0833, 2021). A site's number counts its element's sites in the structure's order.", "Spin–orbit coupling is left out, which can move the gradients at and beside Sb. In our tests it moved some heavy elements' by next to nothing, and Bi's in Bi₂Se₃ by over half.", "The remaining notes are on the crystal's structure and ground state.", "r²SCAN puts Cu's and Ag's filled d levels too high, so such a compound's gap is typically 0.6 to 1.1 eV too narrow, and can close."], "caution": "Some of these results are doubtful; see the notes after them.", "values": {"sites": {"Sr": {"Vzz_1e21_V_per_m2": 1.92, "asymmetry": 0.92, "isotope": "87Sr", "quadrupole_coupling_size_MHz": 14.1, "highest_NQR_line_MHz": 2.19}, "Cu": {"Vzz_1e21_V_per_m2": 1.55, "asymmetry": 0.52, "Vzz_axis": "towards a neighbouring S", "isotope": "63Cu", "quadrupole_coupling_size_MHz": 8.27, "highest_NQR_line_MHz": 4.32}, "Sb": {"Vzz_1e21_V_per_m2": -5.29, "asymmetry": 0.23, "isotope": "121Sb", "quadrupole_coupling_size_MHz": 69.5, "highest_NQR_line_MHz": 20.6}, "S1": {"Vzz_1e21_V_per_m2": -3.81, "asymmetry": 0.22, "isotope": "33S", "quadrupole_coupling_size_MHz": 6.4, "highest_NQR_line_MHz": 3.22}, "S2": {"Vzz_1e21_V_per_m2": -1.15, "asymmetry": 0.55, "isotope": "33S", "quadrupole_coupling_size_MHz": 1.92, "highest_NQR_line_MHz": 1.01}, "S3": {"Vzz_1e21_V_per_m2": 2.12, "asymmetry": 0.02, "isotope": "33S", "quadrupole_coupling_size_MHz": 3.56, "highest_NQR_line_MHz": 1.78}}}, "structure": {"cell": {"a": 8.35, "b": 3.933, "c": 8.609, "beta": 103.45}, "sites": [["Sr", "2e", 0.183, 0.25, 0.2393], ["Cu", "2e", 0.0802, 0.25, 0.5842], ["Sb", "2e", 0.6675, 0.25, 0.1638], ["S", "2e", 0.1089, 0.25, 0.8659], ["S", "2e", 0.5661, 0.25, 0.8347], ["S", "2e", 0.7895, 0.25, 0.4878]], "relaxed_in": "r²SCAN", "starting_structure": "a calculated one from the Alexandria database"}, "ground_state": {"method": "r²SCAN", "program": "dft", "energy_above_hull_meV_per_atom": 85, "magnetic_order": "none"}, "notes_on_the_results": {"notes": ["By Löwdin's projections, Cu's d orbitals hold 9.81 electrons, and dxy + dx²−y² − (dxz + dyz)/2 − dz² is +0.01, with z along the axis of Vzz. These counts move charge from anions to cations, so they compare only between sites with like neighbours, and to about 0.03 electron. A positive imbalance makes Vzz more positive, but uneven p orbitals, which aren't counted, often outweigh it.", "Where the asymmetry is near 1, Vzz's sign and axis say little.", "The remaining notes are on the crystal's structure and ground state.", "Another structure of this formula, one built by analogy with a form of BaCuSbS₃, in space group Pbam, lies 82 meV per atom below the crystal."]}, "run_times": {"this_property": ["r²SCAN single point with electric field gradients (12 atoms, 150 k-points): 24 s on 4 vCPUs (AMD EPYC).", "r²SCAN single point (12 atoms, 150 k-points): 32 s on 4 vCPUs (AMD EPYC).", "Together these used 3.7 vCPU-minutes."]}}